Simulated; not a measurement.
{"formula": "AgCuIn2S4", "space_group": "I-42m", "property": "Seebeck coefficient against doping and temperature", "of": {"carriers": "electrons"}, "method": {"name": "Boltzmann equation at a constant relaxation time, on HSE06's bands with spin–orbit coupling, as our own script fitted them to its levels and r²SCAN's", "program": "The DFT code and BoltzTraP2 26.3.1", "known_error": "In our tests on 16 doped crystals with gaps under 1 eV in r²SCAN, it missed 66 measured coefficients by 20 μV/K in the median, and nine in ten by under 70."}, "notes": ["BoltzTraP2 interpolated the bands from 126 k-points that symmetry leaves distinct, and misses further points near the edges by about 2 meV.", "Each mass is that of one parabolic band with as many electrons and the same conductivity or Seebeck coefficient.", "The values without an axis are for grains of all orientations side by side.", "While one sign of carrier conducts, the coefficient depends on how the relaxation time changes with energy, and not on its length. The second set of values has scattering in proportion to the density of states, which in doped crystals missed measurements by more, nearly always falling short, and sometimes had the wrong sign.", "The highest power factor is sought among the dopings of 10¹⁷ to 10²¹ per cm³ that give the coefficient the carriers' own sign, and leave the Fermi level within 0.5 eV of the gap.", "Doping only moves the Fermi level in the static crystal's bands, which is crude at 10²¹ per cm³. Phonon drag and polarons are left out, and whether the crystal can be so doped or so heated isn't calculated.", "The remaining notes are on the crystal's structure and ground state.", "r²SCAN puts Cu's and Ag's filled d levels too high, so such a compound's gap is typically 0.6 to 1.1 eV too narrow, and can close."], "caution": "Some of these results are doubtful; see the notes after them.", "structure": {"cell": {"a": 5.681, "c": 11.296}, "sites": [["Ag", "2a", 0, 0, 0], ["Cu", "2b", 0, 0, 0.5], ["In", "4d", 0, 0.5, 0.25], ["S", "8i", 0.2316, 0.2316, 0.3803]], "relaxed_in": "r²SCAN", "starting_structure": "a calculated one from the Alexandria database"}, "values": {"net_doping_per_cm3": [1e+18, 1e+19, 1e+20, 1e+21], "seebeck_coefficient_microvolt_per_K": {"300 K": [-253, -94, -27, null], "600 K": [-345, -164, -53, null], "900 K": [-402, -215, -80, null]}, "seebeck_coefficient_with_scattering_by_density_of_states_microvolt_per_K": {"300 K": [-202, -57, -7, null], "600 K": [-287, -111, -15, null], "900 K": [-339, -153, -27, null]}, "seebeck_coefficient_by_axis_microvolt_per_K": {"a": {"300 K": [-253, -95, -27, null], "600 K": [-345, -164, -54, null], "900 K": [-403, -216, -80, null]}, "c": {"300 K": [-253, -94, -26, null], "600 K": [-345, -164, -53, null], "900 K": [-402, -214, -79, null]}}, "conductivity_over_relaxation_time_1e18_per_ohm_m_s": {"300 K": [0.17, 1.6, 11, null], "600 K": [0.16, 1.5, 11, null], "900 K": [0.15, 1.4, 11, null]}, "conductivity_over_relaxation_time_by_axis_1e18_per_ohm_m_s": {"a": {"300 K": [0.18, 1.6, 11, null], "600 K": [0.16, 1.5, 11, null], "900 K": [0.15, 1.4, 11, null]}, "c": {"300 K": [0.17, 1.6, 11, null], "600 K": [0.16, 1.5, 11, null], "900 K": [0.14, 1.4, 10, null]}}, "undoped_seebeck_coefficient_microvolt_per_K": {"600 K": -622, "900 K": -401}, "undoped_seebeck_coefficient_with_scattering_by_density_of_states_microvolt_per_K": {"600 K": -905, "900 K": -594}, "undoped_seebeck_coefficient_by_axis_microvolt_per_K": {"a": {"600 K": -612, "900 K": -394}, "c": {"600 K": -645, "900 K": -415}}, "undoped_conductivity_over_relaxation_time_1e18_per_ohm_m_s": {"600 K": 0.00012, "900 K": 0.0082}, "undoped_conductivity_over_relaxation_time_by_axis_1e18_per_ohm_m_s": {"a": {"600 K": 0.00013, "900 K": 0.0083}, "c": {"600 K": 0.00012, "900 K": 0.0079}}, "undoped_carriers_of_each_sign_per_cm3": {"600 K": 650000000000000.0, "900 K": 4.7e+16}, "fermi_level_above_the_conduction_band_bottom_eV": {"300 K": [0.0, 0.1, 0.4, null], "600 K": [-0.07, 0.07, 0.39, null], "900 K": [-0.17, 0.03, 0.37, null]}, "conductivity_mass_in_electron_masses": {"300 K": [0.16, 0.18, 0.25, null], "600 K": [0.18, 0.19, 0.26, null], "900 K": [0.19, 0.2, 0.26, null]}, "seebeck_mass_in_electron_masses": {"300 K": [0.15, 0.16, 0.19, null], "600 K": [0.16, 0.16, 0.19, null], "900 K": [0.17, 0.17, 0.2, null]}, "highest_power_factor_over_relaxation_time_1e10_W_per_m_K2_s": {"300 K": 1.5, "600 K": 4.1, "900 K": 7.5}, "doping_at_that_power_factor_per_cm3": {"300 K": 5e+18, "600 K": 2e+19, "900 K": 3e+19}, "seebeck_coefficient_at_that_power_factor_microvolt_per_K": {"300 K": -137, "600 K": -134, "900 K": -134}, "gap_of_these_bands_eV": 1.09}, "ground_state": {"method": "r²SCAN", "program": "dft", "energy_above_hull_meV_per_atom": 6, "magnetic_order": "none"}, "notes_on_the_results": {"notes": ["The bands are r²SCAN's, corrected by a fit to HSE06's own levels at 53 k-points. Near the edges the fit misses a point that is left out of it by about 3 meV, on average.", "The bands have a gap of 1.09 eV, against a gap of 0.29 eV in r²SCAN with spin–orbit coupling.", "Within 0.3 eV of their bottom, the conduction bands have minima at Γ (one valley).", "The undoped values hang on the gap, and the coefficient above all on the assumption that electrons and holes have the same relaxation time. At 600 and 900 K they hold only for a perfect crystal, since a real one's defects can outnumber so few carriers. At 600 K the coefficient can be tens of μV/K off, since the sums count no state over 18 kT from the Fermi level. At 300 K the gap is too wide for the sums to give them.", "A null Seebeck coefficient at one doping is where the Fermi level would lie over 0.5 eV beyond the gap, which wasn't calculated."]}, "run_times": {"this_property": ["r²SCAN+SOC single point with band energies, 4 runs (8 atoms, 5×5×5 k-mesh): from 8 s (bands at 12 k-points) to 19 s (bands at 70 k-points) on 16 vCPUs (AMD EPYC), summing to 56 s.", "r²SCAN+SOC single point with band energies, 3 runs (8 atoms, 5×5×5 k-mesh): from 21 s (bands at 4 k-points) to 24 s (bands at 2 k-points) on 4 vCPUs (AMD EPYC), summing to 67 s.", "Gaussian-process model of a hybrid's correction to the bands, 3 runs: 1 s each on 4 vCPUs (AMD EPYC), summing to 3 s.", "HSE06+SOC single point with band energies, 2 runs (8 atoms, 16 k-points, light settings): 1.8 min (bands at 28 k-points) and 1.9 min (bands at 20 k-points) on 16 vCPUs (AMD EPYC).", "BoltzTraP2, band interpolation and Boltzmann transport (8 atoms, 8 bands, 126 irreducible k-points): 7 s on 4 vCPUs (AMD EPYC).", "BoltzTraP2, band interpolation and search for valleys (8 atoms, 8 bands, 126 irreducible k-points): 7 s on 4 vCPUs (AMD EPYC).", "Together these used 79 vCPU-minutes."]}}